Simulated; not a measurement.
{"formula": "BaMoF5", "space_group": "C2/c", "property": "effective masses", "method": {"name": "r²SCAN+U without spin–orbit coupling or phonons, as the bare bands' conductivity masses, averaged over each edge's carriers at 300 K", "program": "The DFT code and BoltzTraP2 26.3.1"}, "notes": ["A carrier's mass is the harmonic mean over directions.", "The distance to the next band is the least at one k-point, among the states within 0.1 eV of the edge.", "The moments are held in their order, which a real crystal may have lost at 300 K. Another order, even of nearly the same energy, can halve or double a heavy mass.", "Values are capped at 50 mₑ. A heavier mass is only rough, and the interpolation's noise can make it far too light.", "These masses can depend strongly on the U, and with the same U two codes differed by a quarter in one of our tests. Real carriers in such a crystal may hop as small polarons, which are left out.", "Coordinates of k are in the reciprocal axes of the conventional cell.", "The remaining notes are on the crystal's structure and ground state.", "The gap in r²SCAN+U may be too narrow, but a U on Mo or W can also open a gap in a crystal that is really a metal.", "r²SCAN+U can choose the wrong magnetic order, or give one to a crystal that really has none."], "caution": "Some of these results are doubtful; see the notes after them.", "structure": {"cell": {"a": 10.001, "b": 7.269, "c": 8.281, "beta": 114.44}, "sites": [["Ba", "4e", 0, 0.4558, 0.25], ["Mo", "4a", 0, 0, 0], ["F", "4e", 0, 0.067, 0.25], ["F", "8f", 0.0095, 0.2823, 0.9725], ["F", "8f", 0.2225, 0.019, 0.6128]], "relaxed_in": "r²SCAN+U (U = 2.7 eV on Mo)", "starting_structure": "a calculated one from the Alexandria database"}, "values": {"electron_mass_mₑ": 1.2, "electron_masses_by_direction_mₑ": {"along c": 0.44, "along b": 4.1, "normal to the bc plane": "over 50"}, "electron_density_of_states_mass_mₑ": 4.3, "effective_density_of_conduction_states_at_300_K_per_cm3": 2.2e+20, "conduction_bottom_at": "Γ", "distance_to_the_next_conduction_band_of_its_spin_eV": 0.48, "hole_mass_mₑ": "over 50", "hole_masses_by_direction_mₑ": {"along a": 44, "along b": "over 50", "normal to the ab plane": "over 50"}, "hole_density_of_states_mass_mₑ": 25, "effective_density_of_valence_states_at_300_K_per_cm3": 3.1e+21, "valence_top_at": "zone-boundary point k = (1, 0, −0.5)", "distance_to_the_next_valence_band_of_its_spin_eV": 0.19}, "ground_state": {"method": "r²SCAN+U", "program": "dft", "energy_above_hull_meV_per_atom": 45, "magnetic_order": "antiferromagnetic"}, "notes_on_the_results": {"notes": ["The conduction band comes within 0.02 eV of its bottom at the zone-boundary point k = (1, 0, 0) too.", "Electrons, whose edge lies at Γ: 0.44 mₑ along c, 4.09 along b and 360 normal to the bc plane, with a harmonic mean of 1.20. Their band comes within 0.02 eV of that edge at the zone-boundary point k = (1, 0, 0), where the gap counts as direct. Their density-of-states mass, with all bands and valleys, is 4.25 mₑ. At the edge's own wavevector, the next band of its spin lies 0.52 eV higher. Among the states within 0.1 eV of the edge, that vertical distance falls to about 0.48 eV.", "The valence band comes within 0.02 eV of its top at the zone-boundary point k = (1, 0, 0) too.", "Holes, whose edge lies at the zone-boundary point k = (1, 0, −0.5): 43.7 mₑ along a, 53 along b and 9200 normal to the ab plane, with a harmonic mean of 71. Their band comes within 0.02 eV of that edge at the zone-boundary point k = (1, 0, 0), where the gap counts as direct. Their density-of-states mass, with all bands and valleys, is 24.8 mₑ. At the edge's own wavevector, the next band of its spin lies 0.24 eV lower. Among the states within 0.1 eV of the edge, that vertical distance falls to about 0.19 eV.", "The remaining notes are on the crystal's structure and ground state.", "The crystal lies 45 meV per atom above another structure of this formula, one built by analogy with a form of BaCrF₅, in space group P2_12_12_1."], "on_the_method": {"known_error": "We have no test on magnets or on bands as narrow as its holes', whose masses depend strongly on the functional and the U, and whose real carriers often hop as small polarons."}}, "run_times": {"this_property": ["r²SCAN+U single point with band energies, 5 runs (14 atoms, 144 k-points, spin-polarised): from 26 s (bands at 99 k-points) to 51 s (bands at 320 k-points) on 16 vCPUs (AMD EPYC), summing to 3.0 min.", "BoltzTraP2, band interpolation and Boltzmann transport (14 atoms, 6 bands, 631 irreducible k-points): 9 s on 4 vCPUs (AMD EPYC).", "Together these used 48 vCPU-minutes."]}}